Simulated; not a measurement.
{"material": "AlN with Ga on 66.7% of the cation sites, stress-free", "wanted": "its permittivity, stiffness and piezoelectric constants", "series": ["AlN with n Ga on cation sites, in a cell of 48 formula units, stress-free: the number n changes"], "method": "Plane-wave PAW DFT in our DFT code, at 0 K, in a neutral periodic cell of 48 formula units, Ga32Al16N48, with a smooth cutoff centred at 570 eV (510 in HSE06). Structures were searched with the learned potential PET-MAD, and relaxed on the forces of r²SCAN+rVV10. The cations are in one fixed quasi-random arrangement. The cell's a and c are relaxed, and it keeps its hexagonal shape. Values in r²SCAN, PBEsol, LDA and HSE06 are each relaxed again in that functional, on its own lattice. Gaps are between the last filled and the first empty level on four k-points that include Γ, after a search for lower electronic states. Optical permittivities and Born charges are by perturbation theory, on k-points that our DFT code refines. The ions' harmonic response, the stiffness and the Berry phases are by finite differences on the k-point (¼, ¼, ¼), and in HSE06 on those four points.", "definitions": "Permittivities are relative and at fixed strain, stiffnesses are at fixed field, and piezoelectric constants are the proper ones. All are those of one domain, with no part from moving walls, hopping defects or a change of phase. Axis 3 is c, from a cation to the anion that it bonds along c, and the tensors are averaged about it. d33f = e33/C33 and e31f = e31 − e33·C13/C33 are a clamped film's, kt² = e33²/(e33² + ε₀·ε33·C33), and the sound speed is the longitudinal one at open circuit. The effective polar frequency is that at which one vibration with all the Born charges' strength would give the ions' part of the permittivity. The shifts are means along axis 3, for a field or a strain along it, and linearity is tested only there. Coordinations are Hoppe's effective ones.", "known_errors": ["Mean errors of r²SCAN+rVV10 against measurements at room temperature, with marks that were set beforehand: undoped wurtzites' stiffness, 5% on 15 values (mark 10%); undoped wurtzites' piezoelectric constants, 17% on 6 values (mark 20%); undoped wurtzites' static permittivity, 8% on 5 values (mark 15%); AlScN's stiffness, 5% on 14 values (mark 10%) and 8% on 6 changes with doping (mark 50%); AlScN's piezoelectric constants e, 10% on 11 values (mark 20%) and 22% on 2 changes with doping (mark 50%); AlScN's piezoelectric constants d, 13% on 7 values (mark 30%); d33 in wurtzite alloys other than AlScN, 57% on 4 values (mark 30%), which misses; their gain in d33, 37% on 6 changes with doping (mark 50%); AlN alloys' coupling, 36% on 7 values (mark 30%) and 65% on 2 changes with doping (mark 50%), which misses; AlN alloys' sound speed, 6% on 5 values (mark 7%) and 20% on 3 changes with doping (mark 50%); AlN alloys' static permittivity, 19% on 8 values (mark 20%); wurtzites' optical permittivity, 12% on 11 values (mark 10%) and 37% on 5 changes with doping (mark 50%), which misses.", "For AlN and its alloys alone, the sizes were off by these amounts: static permittivity −35 to +15% (9 values); constants e −13 to +24% (14 values); constants d −22 to +28% (9 values); coupling −4 to +94% (7 values); stiffness −16 to +14% (19 values); optical permittivity −6 to −3% (3 values).", "Most alloys' measured values are films' or resonators', and laboratories differ by up to about half, so that error may not all be the method's. Strained films, GaN's piezoelectric constants and hosts other than AlN, GaN and ZnO weren't checked against measurements.", "Against denser k-meshes, in three alloys, the semilocal permittivities, stiffnesses and e33 moved by 0.2% at most, and the shears' e by under 2%.", "In 8 polar cells VASP, along our DFT code's patterns of shifts, differed on average by 12.6% in the ions' part of ε33, 1.2% in e33 and 0.3% in C33.", "In 12 nitride alloys, the standard deviation between two or three quasi-random arrangements was 0 to 8% in e33, 1 to 12% in d33f and 0 to 5% in ε33."], "phases": {"wurtzite": {"static_permittivity_33": {"r²SCAN+rVV10": 9.96, "r²SCAN": 10.03, "PBEsol": 10.58, "LDA": 10.19, "HSE06": 9.81}, "static_permittivity_11": {"r²SCAN+rVV10": 8.9, "r²SCAN": 8.95, "PBEsol": 9.43, "LDA": 9.12, "HSE06": 8.73}, "optical_permittivity_33": {"r²SCAN+rVV10": 5.09, "r²SCAN": 5.08, "PBEsol": 5.53, "LDA": 5.37, "HSE06": 4.88}, "optical_permittivity_11": {"r²SCAN+rVV10": 4.93, "r²SCAN": 4.92, "PBEsol": 5.34, "LDA": 5.19, "HSE06": 4.74}, "e33_C_per_m2": {"r²SCAN+rVV10": 0.97, "r²SCAN": 0.91, "PBEsol": 0.96, "LDA": 1.02, "HSE06": 0.97}, "e31_C_per_m2": {"r²SCAN+rVV10": -0.49, "r²SCAN": -0.46, "PBEsol": -0.49, "LDA": -0.52, "HSE06": -0.47}, "e15_C_per_m2": {"r²SCAN+rVV10": -0.33, "r²SCAN": -0.31, "PBEsol": -0.33, "LDA": -0.35, "HSE06": -0.32}, "d33_pm_per_V": {"r²SCAN+rVV10": 3.2, "r²SCAN": 3.0, "PBEsol": 3.4, "LDA": 3.4, "HSE06": 3.2}, "d31_pm_per_V": {"r²SCAN+rVV10": -1.6, "r²SCAN": -1.5, "PBEsol": -1.7, "LDA": -1.7, "HSE06": -1.5}, "d15_pm_per_V": {"r²SCAN+rVV10": -3.2, "r²SCAN": -2.9, "PBEsol": -3.4, "LDA": -3.5, "HSE06": -3.0}, "d33f_pm_per_V": {"r²SCAN+rVV10": 2.38, "r²SCAN": 2.26, "PBEsol": 2.52, "LDA": 2.51, "HSE06": 2.41}, "e31f_C_per_m2": {"r²SCAN+rVV10": -0.73, "r²SCAN": -0.68, "PBEsol": -0.73, "LDA": -0.78, "HSE06": -0.71}, "thickness_coupling_kt2_percent": {"r²SCAN+rVV10": 2.5, "r²SCAN": 2.3, "PBEsol": 2.5, "LDA": 2.8, "HSE06": 2.6}, "C33_GPa": {"r²SCAN+rVV10": 405, "r²SCAN": 402, "PBEsol": 381, "LDA": 405, "HSE06": 403}, "C11_GPa": {"r²SCAN+rVV10": 378, "r²SCAN": 375, "PBEsol": 354, "LDA": 375, "HSE06": 379}, "C12_GPa": {"r²SCAN+rVV10": 138, "r²SCAN": 134, "PBEsol": 131, "LDA": 140, "HSE06": 136}, "C13_GPa": {"r²SCAN+rVV10": 100, "r²SCAN": 97, "PBEsol": 96, "LDA": 103, "HSE06": 100}, "C44_GPa": {"r²SCAN+rVV10": 103, "r²SCAN": 104, "PBEsol": 96, "LDA": 100, "HSE06": 106}, "sound_speed_along_c_km_per_s": {"r²SCAN+rVV10": 8.9, "r²SCAN": 8.88, "PBEsol": 8.66, "LDA": 8.82, "HSE06": 8.89}, "gap_eV": {"r²SCAN+rVV10": 3.14, "r²SCAN": 3.13, "PBEsol": 2.59, "LDA": 2.84, "HSE06": 3.96}, "lattice_constants_A": {"r²SCAN+rVV10": [3.151, 5.114], "r²SCAN": [3.157, 5.124], "PBEsol": [3.157, 5.127], "LDA": [3.13, 5.084], "HSE06": [3.156, 5.115]}, "what_explains_them_in_r²SCAN+rVV10": {"c_over_a": 1.623, "mean_u": 0.3778, "least_and_most_buckling_of_a_column_A": [0.6, 0.66], "volume_per_cation_site_A3": 21.99, "density_g_per_cm3": 5.248, "by_element": {"Ga": {"coordination": 4.0, "bond_A": 1.943, "bader_charge_e": 1.66, "born_charge_11_33_e": [2.6, 2.73], "shift_against_N_pm_per_MV_per_cm": 0.23, "shift_against_N_pm_per_percent_of_strain": 0.89}, "Al": {"coordination": 4.0, "bond_A": 1.892, "bader_charge_e": 2.5, "born_charge_11_33_e": [2.58, 2.71], "shift_against_N_pm_per_MV_per_cm": 0.2, "shift_against_N_pm_per_percent_of_strain": 0.8}, "N": {"coordination": 4.0, "bond_A": 1.924, "bader_charge_e": -1.94, "born_charge_11_33_e": [-2.59, -2.72]}}, "effective_polar_frequency_11_33_per_cm": [595, 564], "ions'_part_of_the_permittivity_33": {"linear": 4.87, "between fields of ±1 MV/cm": 4.87}, "with_the_ions_clamped": {"e33_C_per_m2": -0.74, "C33_GPa": 474}, "ions'_part_of_e33_C_per_m2": {"linear": 1.71, "between strains of ±0.5%": 1.71}}}}, "changes": {"from": "AlN, stress-free", "the wurtzite phase's static permittivity along c": {"r²SCAN+rVV10": 0.81, "r²SCAN": 0.86, "PBEsol": 0.79, "LDA": 0.66, "HSE06": 0.66, "methods_agree_on_the_sign": "yes"}, "the wurtzite phase's e33, in C/m²": {"r²SCAN+rVV10": -0.54, "r²SCAN": -0.55, "PBEsol": -0.63, "LDA": -0.62, "HSE06": -0.56, "methods_agree_on_the_sign": "yes"}, "the wurtzite phase's d33 with its plane clamped, in pm/V": {"r²SCAN+rVV10": -1.54, "r²SCAN": -1.55, "PBEsol": -1.96, "LDA": -1.92, "HSE06": -1.61, "methods_agree_on_the_sign": "yes"}, "the wurtzite phase's thickness coupling kt², in %": {"r²SCAN+rVV10": -4.3, "r²SCAN": -4.1, "PBEsol": -5.1, "LDA": -5.1, "HSE06": -4.5, "methods_agree_on_the_sign": "yes"}, "the wurtzite phase's C33, in GPa": {"r²SCAN+rVV10": 21, "r²SCAN": 18, "PBEsol": 27, "LDA": 34, "HSE06": 22, "methods_agree_on_the_sign": "yes"}}, "r²SCAN+rVV10_structure_of_the_wurtzite_phase": {"cell_A": [[9.453, 0.0, 0.0], [0.0, 10.915, 0.0], [0.0, 0.0, 10.229]], "fractional_positions": {"Ga": "0.9987 0.0021 0.0013; 0.9989 0.1678 0.2503; 0.1655 0.4168 0.2502; 0.9979 0.0011 0.4993; 0.9988 0.1693 0.7501; 0.9989 0.4986 0.9979; 0.1649 0.7491 0.0006; 0.1659 0.9161 0.2501; 0.9988 0.4994 0.5017; 0.1649 0.7493 0.5005; 0.1657 0.9160 0.7507; 0.3337 0.0010 0.0014; 0.5017 0.2497 0.9989; 0.3328 0.1672 0.2514; 0.5016 0.4166 0.2501; 0.3345 0.0014 0.4995; 0.3331 0.1683 0.7492; 0.5016 0.4160 0.7499; 0.3331 0.4983 0.9992; 0.5017 0.7495 0.0003; 0.3333 0.6672 0.2503; 0.3335 0.4979 0.5011; 0.5019 0.7511 0.5004; 0.3333 0.6661 0.7503; 0.5020 0.9173 0.7494; 0.6677 0.0013 0.0013; 0.6682 0.1654 0.2520; 0.8328 0.4168 0.2489; 0.8337 0.7490 0.0004; 0.6681 0.6674 0.2500; 0.6677 0.4996 0.5019; 0.8322 0.9154 0.7482", "Al": "0.1658 0.2505 0.9988; 0.1660 0.2504 0.5007; 0.1651 0.4165 0.7497; 0.9987 0.6668 0.2508; 0.9980 0.6652 0.7485; 0.5015 0.2489 0.5005; 0.5014 0.9172 0.2510; 0.8325 0.2509 0.9972; 0.6676 0.0005 0.4987; 0.8324 0.2497 0.5014; 0.6679 0.1669 0.7474; 0.8331 0.4165 0.7502; 0.6680 0.4999 0.9974; 0.8326 0.9155 0.2517; 0.8335 0.7503 0.4997; 0.6689 0.6662 0.7496", "N": "0.9951 0.9986 0.1923; 0.1662 0.2498 0.1839; 0.9992 0.1714 0.4420; 0.1655 0.4133 0.4402; 0.9994 0.0013 0.6892; 0.1660 0.2543 0.6856; 0.9995 0.1714 0.9414; 0.1663 0.4125 0.9353; 0.9994 0.5042 0.1892; 0.1620 0.7474 0.1910; 0.9953 0.6674 0.4364; 0.1664 0.9173 0.4397; 0.9992 0.4992 0.6939; 0.1620 0.7472 0.6905; 0.9993 0.6657 0.9331; 0.1659 0.9173 0.9408; 0.3371 0.9981 0.1921; 0.5013 0.2488 0.1890; 0.3330 0.1718 0.4426; 0.5015 0.4125 0.4410; 0.3331 0.9996 0.6892; 0.5044 0.2479 0.6861; 0.3297 0.1693 0.9399; 0.5042 0.4182 0.9400; 0.3336 0.4996 0.1893; 0.5006 0.7542 0.1910; 0.3339 0.6662 0.4404; 0.5042 0.9194 0.4364; 0.3299 0.4971 0.6914; 0.5046 0.7479 0.6909; 0.3332 0.6666 0.9400; 0.5009 0.9174 0.9390; 0.6676 0.9960 0.1925; 0.8324 0.2501 0.1827; 0.6677 0.1664 0.4436; 0.8328 0.4120 0.4395; 0.6676 0.0039 0.6842; 0.8292 0.2533 0.6872; 0.6709 0.1678 0.9337; 0.8292 0.4143 0.9364; 0.6670 0.5013 0.1830; 0.8377 0.7521 0.1913; 0.6709 0.6674 0.4402; 0.8292 0.9145 0.4381; 0.6711 0.5020 0.6923; 0.8335 0.7459 0.6859; 0.6676 0.6630 0.9356; 0.8331 0.9162 0.9380"}}, "run_times": ["one phase's search with PET-MAD, and its r²SCAN+rVV10 relaxations in our DFT code (96 atoms): 137 s on 4 vCPUs (AMD EPYC).", "one phase's search with PET-MAD, and its r²SCAN+rVV10 relaxations in our DFT code (96 atoms): 143 s on 8 vCPUs (AMD EPYC).", "r²SCAN+rVV10 relaxations and responses to fields and strains, for 1 phase, in our DFT code (96 atoms): 1,554 s on 8 vCPUs (AMD EPYC).", "the phases relaxed again in r²SCAN, in our DFT code, with steps from PET-MAD (96 atoms): 45 s on 4 vCPUs (AMD EPYC).", "r²SCAN relaxations and responses to fields and strains, for 1 phase, in our DFT code (96 atoms): 1,223 s on 8 vCPUs (AMD EPYC).", "the phases relaxed again in PBEsol, in our DFT code, with steps from PET-MAD (96 atoms): 35 s on 4 vCPUs (AMD EPYC).", "PBEsol relaxations and responses to fields and strains, for 1 phase, in our DFT code (96 atoms): 1,514 s on 8 vCPUs (AMD EPYC).", "the phases relaxed again in LDA, in our DFT code, with steps from PET-MAD (96 atoms): 39 s on 4 vCPUs (AMD EPYC).", "LDA relaxations and responses to fields and strains, for 1 phase, in our DFT code (96 atoms): 849 s on 8 vCPUs (AMD EPYC).", "HSE06 relaxations and responses to fields and strains, for 1 phase, in our DFT code (96 atoms): 169 s on one H200."]}